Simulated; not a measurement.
{"property": "adsorption energy", "adsorbate": "GaMe2Cl", "adsorbate_name": "chlorodimethylgallium", "adsorbate_formula": "C2H6ClGa", "surface": "α-cristobalite SiO₂(101) with 4.9 single silanols per nm²", "series": ["Adsorption of compounds of Ga on α-cristobalite SiO₂(101) with 4.9 single silanols per nm², changing the ligands", "Adsorption of the compounds MMe2Cl on α-cristobalite SiO₂(101) with 4.9 single silanols per nm², changing the central atom M", "Adsorption of GaMe2Cl on the metals, nitrides and oxides that meet in selective deposition, changing the surface"], "definition": "The energy of the slab with one adsorbate, less those of the relaxed clean slab and the free adsorbate, so that a negative one means binding. It has no zero-point, thermal or spin–orbit term.", "method": "Plane-wave PAW DFT in our DFT code, with a dipole correction and Gaussian smearing of 0.01 eV, extrapolated to none. r²SCAN+rVV10 relaxed the slabs at a cutoff of 570 eV with the Γ point. rev-vdW-DF2, RPBE-D3, HSE06-D3 and ωB97M-V are self-consistent single points on those structures, at 510 eV (570 for ωB97M-V). D3 is the dftd3 library's, with zero damping for RPBE and Becke–Johnson damping for HSE06. VASP 6.6.1 repeated the main single points at 600 eV, from two starts of the spins and with a free moment. The free adsorbate is in a box, at Γ, relaxed from a conformer that the learned potential OrbMol chose. Our DFT code's cutoffs are the middle of a smooth edge, and its single points have its search for lower electronic states. The slab's runs have no spin, and that with the adsorbate was tested for a magnetic state.", "slab": "The slab was cut from the bulk crystal, with two sheets of tetrahedra. Its lowest layers are held at the bulk's places, and their cut bonds are capped with H. Its top was annealed with the learned potential PET-MAD-S 1.6, and r²SCAN+rVV10 then chose among several forms. Its cell has 64 O, 32 Si and 16 H, and one adsorbate on one side, which is 0.61 per nm².", "search": "The learned potential PET-MAD with D3 and another learned potential proposed poses from 240 starts and 48 further moves. DFT took a few steps in 10 trials, and went on to relax 5. The search was for the whole molecule, and didn't look for its reactions, whose products may lie much lower. Starts were put in contact, so a barrier may lie between the gas and a structure here.", "known_errors": "Against 14 measured energies of small molecules on hydroxylated silica, r²SCAN+rVV10 failed our check. It missed them by 0.51 eV on average (95% of their mean), mostly binding too strongly, and changes between like cases by 0.30 eV (326%). The other methods' errors in the energies were 83% in rev-vdW-DF2, 78% in RPBE-D3, 101% in HSE06-D3 and 93% in ωB97M-V. All but one of those cases set a powder against the best site of a small patch of glass, which has deep hollows and strained Si. They leave out additions across a Si–O bond, by a rule made after the first results. On quartz, the one crystal, r²SCAN+rVV10's error was 5%. None of those adsorbates had Cl or Ga. In 76 adsorptions of molecules on silicon and, less often, its oxide and nitride, mostly weak ones, the mean differences from our values corrected to CCSD(T) were 8% (0.05 eV) for r²SCAN+rVV10, 10% for rev-vdW-DF2, 12% for ωB97M-V, 15% for RPBE-D3 and 17% for HSE06-D3. In 70 random cases, two searches that were at least as thorough as this one differed by over 0.05 eV in five (by up to 1.2 eV, or about 50%), and in a sixth only one of them found a minimum with the molecule whole. So a lower structure is missed in a few per cent or more. In 25 cases, 1.3 to 2 times the area moved the energy by 0.02 eV on average (1%), and 0.19 at most. In 27 cases on nine crystalline faces, a slab half as thick again moved it by 0.01 eV on average (1%) and 0.08 at most, but on rutile TiO₂(110) the thickness moved it by up to 0.3 eV (12%).", "notes": ["The energies count from a single molecule, but its vapour can be largely dimers or larger clusters, from which it would bind less strongly."], "adsorption_energy_eV": {"r²SCAN+rVV10": -1.14, "rev-vdW-DF2": -0.98, "RPBE-D3": -0.85, "HSE06-D3": -1.18, "ωB97M-V": -1.11, "r²SCAN+rVV10 in VASP": -1.14}, "agreement": "The 5 functionals agree on the sign. They span 0.33 eV, or 29% of r²SCAN+rVV10's value.", "log10_of_the_desorption_rate_per_s": {"about": "Only an estimate, which takes the binding energy for the barrier. Its prefactor of 1e16 per second is assumed, and could be off by two or three powers of ten. Each 0.1 eV of error in the energy is about another, and r²SCAN+rVV10 mostly binds too strongly, so the true rate is probably higher, and may lie outside the range. A reaction may come first.", "150 °C": {"r²SCAN+rVV10": 2, "range_over_the_functionals": [2, 6]}, "300 °C": {"r²SCAN+rVV10": 6, "range_over_the_functionals": [6, 9]}}, "in_r²SCAN+rVV10": {"geometry": {"about": "A bond here is a distance within 0.4 Å of the sum of two covalent radii, or 0.3 Å with H.", "binding": "Its Ga is bonded to 1 O of the surface. It accepts 2 hydrogen bonds.", "bonds_to_the_surface": {"adsorbate Ga (which had bonds to 2 C and 1 Cl) to surface O (which had bonds to 1 H and 1 Si)": {"ang": [2.13], "bond_index_ICOBI": [0.32]}}, "hydrogen_bonds_ang": [{"surface O–H···Cl": 2.21}, {"surface O–H···Cl": 2.26}], "height_of_its_lowest_C_over_the_outermost_O_ang": 1.27, "its_most_changed_bonds_free_and_adsorbed_ang": {"Ga–Cl": [[2.167, 2.277]]}, "angles_free_and_adsorbed_deg": {"at its bonded Ga": [[113.2, 113.2, 133.6], [107.6, 110.5, 134.5]]}, "largest_move_in_the_slab_but_for_H_ang": {"O": 0.44}, "shortest_distance_to_its_periodic_images_ang": 8.56}, "parts_of_the_energy_eV": {"straining_the_slab": 0.3, "straining_the_adsorbate": 0.22, "joining_the_two_in_those_shapes": -1.66}, "rVV10's_term_within_the_whole_eV": -0.28, "bader_charges_e": {"net_on_the_adsorbate's_atoms": 0.0, "at_its_closest_bonds_before_and_after": {"adsorbate Ga (which had bonds to 2 C and 1 Cl)": [1.37, 1.45], "surface O (which had bonds to 1 H and 1 Si)": [-1.46, -1.46]}}, "dipole_of_the_free_adsorbate_debye": 2.97, "shift_of_the_vacuum_level_on_adsorption_eV": 0.1, "other_relaxed_structures": [{"binding": "Its Ga is bonded to 1 O of the surface. It accepts 2 hydrogen bonds.", "closest_bonds": ["adsorbate Ga (which had bonds to 2 C and 1 Cl) to surface O (which had bonds to 1 H and 1 Si), 2.12 Å"], "energy_from_the_same_zero_eV": -1.11}, {"binding": "No atom of it is within bonding distance of the surface. It accepts 1 hydrogen bond.", "energy_from_the_same_zero_eV": -0.79}], "structure": {"about": "In Å, from the slab's nearest atom, with z along the outward normal.", "cell_ang": [[12.857, 0.0, 0.0], [-2.052, 12.692, 0.0], [0.0, 0.0, 29.0]], "adsorbate": ["Ga -0.95 -0.30 1.88", "C 0.62 0.07 2.97", "H 1.08 1.01 2.66", "H 0.33 0.17 4.02", "H 1.35 -0.73 2.89", "C -2.05 -1.87 1.56", "H -1.45 -2.67 1.12", "H -2.89 -1.64 0.91", "H -2.44 -2.23 2.51", "Cl -2.23 1.59 1.85"], "nearest_atoms_of_the_slab": ["O 0.00 0.00 0.00", "H -3.63 2.78 0.63", "H -0.93 3.05 0.72", "O -4.42 -1.09 -1.06", "H 0.94 0.21 0.17", "O -0.66 -4.26 -1.05", "O -1.88 -0.90 -1.69", "O -3.98 3.34 -0.09", "O 3.01 0.35 0.23", "O -0.25 3.67 0.40", "H 3.41 -0.51 0.43", "Si -3.36 -0.30 -1.99", "H -5.59 -3.64 0.49", "O -6.02 -2.80 0.28", "Si -0.32 -0.57 -1.53", "Si -1.92 -5.27 -1.14", "Si -5.68 -2.10 -1.15", "O 0.50 -1.93 -1.71", "O -2.27 -6.00 0.27", "O -3.24 -4.40 -1.50", "O -3.24 1.26 -1.62", "Si 0.39 -3.51 -2.03"]}}, "orbital_levels_from_the_vacuum_eV": {"about": "A thin slab's edges differ from a thick crystal's, and may be those of either face. An empty level within 1.2 eV of the vacuum is left out.", "r²SCAN+rVV10": {"clean_slab_over_the_whole_zone": {"highest_filled": -8.31, "lowest_empty": -1.59}, "free_adsorbate": {"highest_filled": -6.82, "lowest_empty": -1.4}, "with_the_adsorbate_on_the_mesh": {"highest_filled": -6.97, "lowest_empty": -1.66, "shares_of_those_on_the_adsorbate": [0.97, 0.07]}}, "HSE06": {"clean_slab_over_the_whole_zone": {"highest_filled": -9.17, "lowest_empty": -1.4}, "free_adsorbate": {"highest_filled": -7.44, "lowest_empty": -1.25}, "with_the_adsorbate_on_the_mesh": {"highest_filled": -7.54, "lowest_empty": -1.45, "shares_of_those_on_the_adsorbate": [0.97, 0.12]}}}, "runs_below": "They are those on the slab with its adsorbate, and any that ran out of memory. The references' had like inputs, and are left out with their warnings. The first steps were stopped after six on purpose, which our DFT code can call a failure.", "run_times": ["relaxations with a learned potential, and not DFT (122 atoms): 48 s on one shared H100.", "search for poses with the learned potential PET-MAD-S 1.6.0 and D3 (122 atoms): 1,774 s on 16 vCPUs (AMD EPYC).", "r²SCAN+rVV10 first steps from several poses in our DFT code, 3 runs (122 atoms): 196 to 567 s each on 8 vCPUs (AMD EPYC).", "r²SCAN+rVV10 relaxation in our DFT code, 5 runs (122 atoms): 49 to 310 s each on 8 vCPUs (AMD EPYC, Intel Xeon).", "run in our DFT code that needed more memory, 3 runs: 121 to 146 s each on 8 vCPUs (AMD EPYC).", "r²SCAN+rVV10 single point in our DFT code, 3 runs (122 atoms): 87 to 95 s each on 16 vCPUs (AMD EPYC).", "rev-vdW-DF2 and RPBE single points in our DFT code (122 atoms): 76 s on 8 vCPUs (AMD EPYC).", "HSE06 single point in our DFT code (122 atoms): 12 s on one H200.", "ωB97M-V single point in our DFT code (122 atoms): 22 s on one H200."]}